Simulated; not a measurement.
{"formula": "TaNi5Rh2", "space_group": "Pbam", "property": "relaxed structure and formation energy", "method": {"name": "r²SCAN", "program": "dft", "known_error": "On magnetic metals in our tests, it missed measured formation enthalpies by 0.08 eV per atom and volumes by 2% on average. Its competing phases and elements may have used any of our builds. Put on one zero, their energies agreed within 0.13 meV per atom in nine of ten, but about one magnetic run in fifty ended in another state."}, "notes": ["A learned potential took the relaxation's first steps, and DFT finished it. No distortion of lower symmetry was looked for, except any that an order of spins or orbitals brings, so the crystal may be unstable against one.", "The values with spin–orbit coupling rest on a further run, with no atom moved and the spins started along c. All the others leave it out.", "The hull is built from a list of measured and predicted phases of these elements, in the same method. Most of those were relaxed by a learned potential and then loosely by DFT, which in a few left the potential's cell as it was.", "In our tests the cohesive energies of 22 transition metals missed by 0.4 eV per atom on average, and a compound carries its elements' errors in proportion.", "The states at the Fermi level are averaged over about 0.1 eV.", "A label such as Ni1 counts that element's sites, in the structure's order.", "The formation energy is relative to bcc Ta, ferromagnetic fcc Ni and fcc Rh.", "Our list of phases has no other structure of this formula, so none was compared.", "r²SCAN can give a metal moments that are too large, or that the real one lacks, and can choose the wrong order."], "structure": {"cell": {"a": 5.225, "b": 10.458, "c": 3.591}, "sites": [["Ta", "2a", 0, 0, 0], ["Ni", "2c", 0, 0.5, 0], ["Ni", "4g", 0.0072, 0.2485, 0], ["Ni", "4h", 0.2377, 0.6284, 0.5], ["Rh", "4h", 0.249, 0.3724, 0.5]], "relaxed_in": "r²SCAN", "before_relaxation": {"source": "a calculated one from the Alexandria database", "space_group": "Pbam", "cell": {"a": 5.253, "b": 10.508, "c": 3.658}, "sites": [["Ta", "2a", 0, 0, 0], ["Ni", "2c", 0, 0.5, 0], ["Ni", "4g", 0.0038, 0.2485, 0], ["Ni", "4h", 0.2426, 0.6276, 0.5], ["Rh", "4h", 0.2464, 0.3731, 0.5]]}}, "values": {"formation_energy_eV_per_atom": -0.188, "energy_above_hull_meV_per_atom": 89, "cohesive_energy_eV_per_atom": 5.45, "band_gap_eV": 0.0, "states_at_fermi_level_per_eV_per_atom": 0.68, "unenhanced_sommerfeld_coefficient_mJ_per_K2_per_mol_of_atoms": 1.61, "density_g_per_cm3": 11.51, "volume_Å3_per_atom": 12.26, "magnetic_order": "ferromagnetic", "kind_of_order_is_decided_in_this_method": true, "net_moment_μB_per_formula_unit": 3.3, "formation_energy_with_spin_orbit_eV_per_atom": -0.19, "band_gap_with_spin_orbit_eV": 0.0, "states_at_fermi_level_with_spin_orbit_per_eV_per_atom": 0.7, "dimensions_of_bonding": 3, "is_polar": false, "nearest_neighbours_Å": {"Ni–Rh": 2.54, "Ni–Ni": 2.55, "Ta–Rh": 2.59}, "neighbours": {"Ta": "4 Rh at 2.59 Å and 8 Ni (2 at 2.60, 2 at 2.61 and 4 at 2.63 Å) [cuboctahedron]", "Ni1": "6 Ni (4 at 2.56 and 2 at 2.63 Å), 4 Rh at 2.59 Å and 2 Ta at 2.61 Å [cuboctahedron]", "Ni2": "4 Rh (2 at 2.55 and 2 at 2.58 Å), 7 Ni at 2.55 to 2.63 Å and 1 Ta at 2.60 Å [cuboctahedron]", "Ni3": "4 Rh (1 at 2.54, 1 at 2.55 and 2 at 2.68 Å), 6 Ni (2 at 2.55 and 4 at 2.56 Å) and 2 Ta at 2.63 Å [cuboctahedron]", "Rh": "10 Ni at 2.54 to 2.68 Å and 2 Ta at 2.59 Å [cuboctahedron]"}, "shortest_distances_of_other_pairs_Å": {"Ta–Ta": 3.59, "Rh–Rh": 3.59}, "lowest_mixture_of_other_formulas": [{"formula": "TaNiRh2", "space_group": "P4/mmm", "share_of_atoms": 0.5, "formation_energy_eV_per_atom": -0.555, "structure_is_from": "Alexandria"}, {"formula": "Ni", "share_of_atoms": 0.5}], "energy_above_that_mixture_meV_per_atom": 89}, "run_times": {"relaxation_and_ground_state": ["The learned potential PET-OMat, first guess at the structure, which DFT may not use (16 atoms): 14 s on 4 vCPUs (AMD EPYC).", "r²SCAN single point, 2 runs (16 atoms): 11 s (216 k-points, light settings) and 17 s (60 k-points, spin-polarised) on 4 vCPUs (AMD EPYC).", "r²SCAN single point, 39 runs (spin-polarised): from 7 s (16 atoms, 216 k-points, light settings) to 54 s (32 atoms, 108 k-points, light settings) on 16 vCPUs (AMD EPYC), summing to 17 min.", "r²SCAN relaxation, 2 runs (spin-polarised): 14 s (16 atoms, 180 k-points, 4 steps) and 82 s (32 atoms, 108 k-points, 5 steps) on 16 vCPUs (AMD EPYC).", "r²SCAN single point (16 atoms, 216 k-points, spin-polarised, light settings): 2.1 min on 32 vCPUs (AMD EPYC).", "r²SCAN single point, 2 runs (16 atoms, 216 k-points, spin-polarised, light settings): 47 to 51 s each on 16 vCPUs (AMD EPYC).", "r²SCAN single point with band energies (16 atoms, 480 k-points, bands at 228 k-points, spin-polarised): 38 s on 16 vCPUs (AMD EPYC).", "r²SCAN single point with density of states (16 atoms, 96 k-points, 768-point k-mesh for the density of states, spin-polarised): 16 s on 16 vCPUs (AMD EPYC).", "r²SCAN+SOC single point with density of states (16 atoms, 96 k-points, 768-point k-mesh for the density of states): 59 s on 16 vCPUs (AMD EPYC).", "Together these used 7.0 vCPU-hours."]}}